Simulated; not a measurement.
{"formula": "V3GeC", "space_group": "Cmcm", "property": "electric field gradients and quadrupole couplings", "method": {"name": "r²SCAN", "program": "dft", "known_error": "In our tests on 74 crystals, 83 quadrupole couplings of various elements lay typically 10% from the measured ones, and within 25% four times in five, though small ones can be far off."}, "notes": ["The gradients are for atoms at rest. Vzz is the tensor's principal value of largest size. A coupling is the size of eQVzz/h, for the isotope's tabulated quadrupole moment Q (Stone, IAEA, INDC(NDS)-0833, 2021). A site's number counts its element's sites in the structure's order."], "caution": "Some of these results are doubtful; see the notes after them.", "structure": {"cell": {"a": 3.058, "b": 9.949, "c": 7.819}, "sites": [["V", "4c", 0, 0.0412, 0.25], ["V", "8f", 0, 0.3702, 0.0484], ["Ge", "4c", 0, 0.7438, 0.25], ["C", "4a", 0, 0, 0]], "relaxed_in": "r²SCAN", "starting_structure": "a calculated one from the Materials Project"}, "values": {"sites": {"V1": {"Vzz_1e21_V_per_m2": -8.95, "asymmetry": 0.61, "Vzz_axis": "along c (towards a neighbouring C)", "isotope": "51V", "quadrupole_coupling_size_MHz": 11.3, "highest_NQR_line_MHz": 2.32}, "V2": {"Vzz_1e21_V_per_m2": 2.42, "asymmetry": 0.35, "Vzz_axis": "along c", "isotope": "51V", "quadrupole_coupling_size_MHz": 3.05, "highest_NQR_line_MHz": 0.645}, "Ge": {"Vzz_1e21_V_per_m2": 5.6, "asymmetry": 0.82, "isotope": "73Ge", "quadrupole_coupling_size_MHz": 26.6, "highest_NQR_line_MHz": 4.17}, "C": {"Vzz_1e21_V_per_m2": -0.4, "asymmetry": 0.48}}}, "ground_state": {"method": "r²SCAN", "program": "dft", "energy_above_hull_meV_per_atom": 0, "magnetic_order": "none"}, "notes_on_the_results": {"notes": ["By Löwdin's projections, V1's d orbitals hold 3.93 electrons, and dxy + dx²−y² − (dxz + dyz)/2 − dz² is −0.04, with z along the axis of Vzz; V2's d orbitals hold 3.97 electrons, and dxy + dx²−y² − (dxz + dyz)/2 − dz² is −0.04, with z along the axis of Vzz. These counts move charge from anions to cations, so they compare only between sites with like neighbours, and to about 0.03 electron. A positive imbalance makes Vzz more positive, but uneven p orbitals, which aren't counted, often outweigh it.", "At Ge and C, a coarser mesh of k-points may change the gradient by up to a quarter, or by 0.04 × 10²¹ V/m² where it is small.", "Where the asymmetry is near 1, Vzz's sign and axis say little."]}, "run_times": {"this_property": ["r²SCAN single point with electric field gradients, 2 runs (10 atoms): 16 s (1,536 k-points) and 18 s (3,456 k-points) on 16 vCPUs.", "r²SCAN single point (10 atoms, 800 k-points): 19 s on 4 vCPUs (AMD EPYC).", "Together these used 10 vCPU-minutes."]}}